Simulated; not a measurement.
{"formula": "C15H12BrFN2O4", "space_group": "P1", "property": "band gap under pressure", "method": {"name": "r²SCAN+rVV10, from cells of slightly less and more volume with the shape and atoms relaxed, at 0 K", "program": "dft", "known_error": "In our tests of r²SCAN on nine mostly stiff crystals without moments, the gap's dE/d ln V was on average 1.0 eV from the measured one and its dE/dP 7 meV per GPa, though a soft crystal's error per GPa can be many times that."}, "notes": ["Its molecules, chains or layers are only weakly bound to one another, so the modulus, and any slope per GPa, is rough.", "The remaining notes are on the crystal's structure and ground state.", "In a crystal of molecules, the gap in r²SCAN+rVV10 was typically 35 to 45% narrower than by G₀W₀ in our tests."], "caution": "Some of these results are doubtful; see the notes after them.", "values": {"gap_slope_with_pressure_meV_per_GPa": -96.7, "gap_slope_with_log_volume_eV": 1.23, "least_direct_gap_slope_with_log_volume_eV": 0.9, "hydrostatic_bulk_modulus_GPa": 12.8}, "structure": {"cell": {"a": 5.571, "b": 7.344, "c": 9.291, "alpha": 108.16, "beta": 100.87, "gamma": 90.57}, "sites": [["C", "1a", 0, 0, 0], ["C", "1a", 0.0042, 0.2395, 0.4304], ["C", "1a", 0.0664, 0.1309, 0.1663], ["C", "1a", 0.2253, 0.3504, 0.4742], ["C", "1a", 0.2837, 0.2485, 0.2135], ["C", "1a", 0.3647, 0.3581, 0.3673], ["C", "1a", 0.4915, 0.9112, 0.476], ["C", "1a", 0.5326, 0.9943, 0.6355], ["C", "1a", 0.6659, 0.8009, 0.407], ["C", "1a", 0.7508, 0.9686, 0.7268], ["C", "1a", 0.7871, 0.0609, 0.8989], ["C", "1a", 0.8848, 0.7783, 0.4978], ["C", "1a", 0.9285, 0.8635, 0.6574], ["C", "1a", 0.9259, 0.13, 0.2757], ["C", "1a", 0.9381, 0.7918, 0.9892], ["H", "1a", 0.101, 0.8447, 0.7254], ["H", "1a", 0.1596, 0.0038, 0.9487], ["H", "1a", 0.3215, 0.9312, 0.4059], ["H", "1a", 0.3925, 0.2547, 0.1297], ["H", "1a", 0.3955, 0.0787, 0.6891], ["H", "1a", 0.5346, 0.4475, 0.403], ["H", "1a", 0.6303, 0.7321, 0.2828], ["H", "1a", 0.755, 0.0415, 0.2424], ["H", "1a", 0.7813, 0.7741, 0.0387], ["H", "1a", 0.9123, 0.6941, 0.8709], ["H", "1a", 0.8965, 0.2351, 0.5152], ["H", "1a", 1.0222, 0.6943, 0.4446], ["O", "1a", 0.0121, 0.3312, 0.8952], ["O", "1a", 0.119, 0.6638, 0.1807], ["O", "1a", 0.3511, 0.7386, 0.0421], ["O", "1a", 0.6821, 0.3856, 0.9898], ["N", "1a", 0.1528, 0.7252, 0.0781], ["N", "1a", 0.8298, 0.2817, 0.9325], ["Br", "1a", 0.3452, 0.4917, 0.6861], ["F", "1a", 0.5743, 0.0393, 0.9471]], "relaxed_in": "r²SCAN+rVV10", "starting_structure": "a measured one from the Crystallography Open Database"}, "ground_state": {"method": "r²SCAN+rVV10", "program": "dft", "energy_above_hull_meV_per_atom": 450, "band_gap_eV": 2.91, "magnetic_order": "none"}, "notes_on_the_results": {"notes": ["With 2% less and more volume (steps of 0.02 in ln V), and the shape and atoms relaxed, the pressure changes by +0.28 and −0.23 GPa, which is a bulk modulus of 12.8 GPa. Each 1% of volume changes a by 0.45%, b by 0.30% and c by 0.25%, and the angles too.", "The r²SCAN+rVV10 gap changes by −26 meV when squeezed and by +24 meV when stretched, so dE/d ln V is 1.23 eV and dE/dP is −96.7 meV per GPa.", "The least direct gap changes by −19 meV when squeezed and by +17 meV when stretched, so its dE/d ln V is 0.90 eV and its dE/dP is −70.2 meV per GPa.", "A slope of under 1 eV in the volume is within the method's error, so even its sign is unsure."]}, "run_times": {"this_property": ["r²SCAN+rVV10 relaxation in a fixed cell, 11 runs (35 atoms, 120 k-points): from 27 s (4 steps) to 2.6 min (9 steps) on 16 vCPUs, summing to 18 min.", "r²SCAN+rVV10 single point with band energies, 3 runs (35 atoms, 30 k-points): from 20 s (bands at 76 k-points) to 35 s (bands at 79 k-points) on 16 vCPUs (Intel Xeon), summing to 75 s.", "Together these used 5.1 vCPU-hours."]}}